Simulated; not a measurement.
{"formula": "TaSe2", "space_group": "P6_3/mmc", "property": "altermagnetism and spin splitting", "method": {"name": "r²SCAN+rVV10", "program": "dft", "known_error": "Its classing of a given order agreed with a second analysis for all 137 antiferromagnets in our tests, so it is as sure as the calculated order and structure."}, "notes": ["These values belong to the calculated collinear order, which may well not be the real one, and another order would have others.", "In the calculated order, spins are parallel out to 3.45 Å, and opposed in all of the Ta–Ta pairs at 5.98 Å and in 2/3 at 6.91 Å. The real crystal's pattern can be another.", "The values leave out spin–orbit coupling.", "The remaining notes are on the crystal's structure and ground state.", "The ground state's band edges weren't searched for again with spin–orbit coupling, so its gap with that may be too wide. The ground state's two gaps alone don't show whether spin–orbit coupling has inverted the bands.", "The magnetic orders were compared without spin–orbit coupling, which is strong on Ta, and can change which is lowest.", "r²SCAN+rVV10 can choose the wrong magnetic order, or give one to a crystal that really has none."], "caution": "The crystal's structure or ground state is in some doubt; see the notes after the results.", "values": {"is_altermagnet": false, "largest_spin_moment_within_a_sphere_μB": 0.39}, "structure": {"cell": {"a": 3.453, "c": 12.928}, "sites": [["Ta", "2b", 0, 0, 0.25], ["Se", "4f", "1/3", "2/3", 0.1211]], "relaxed_in": "r²SCAN+rVV10", "starting_structure": "a measured one from the Crystallography Open Database"}, "ground_state": {"method": "r²SCAN+rVV10", "program": "dft", "energy_above_hull_meV_per_atom": 0, "magnetic_order": "antiferromagnetic"}, "notes_on_the_results": {"notes": ["It isn't an altermagnet, since a translation takes one spin's atoms to the other's, which makes the two spins' bands the same at every k-point. None of the orders that were searched is one.", "The remaining notes are on the crystal's structure and ground state.", "Calculated moments can open a gap as narrow as this crystal's in one that is really a metal, as r²SCAN's do in TaSe₂, though a real gap may also be wider."]}}